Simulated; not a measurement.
{"material": "amorphous Al₀.₅Si₀.₅O₁.₀₇N₀.₄₆ on GaN", "family": "amorphous insulators on GaN and silicon carbide", "design": {"channel": "GaN", "host": "Al", "guest": "Si", "share": 0.5, "nitrogen": 0.3}, "what": "one cell of amorphous Al₀.₅Si₀.₅O₁.₀₇N₀.₄₆", "formula": "Al25N23O53Si25", "method": "Quenched from the melt with the learned potential PET-MAD, which also gave the vibrations, and relaxed with its cell in r²SCAN (our DFT code). The gap with vibrations is from one snapshot, so its difference from the gap at rest is noisy. A gap is at Γ. It passes over one filled level for every 20 anions, and up to as many empty ones that are spread over fewer than ten atoms. The optical permittivity is from r²SCAN in VASP.", "check_against_measurements": {"summary": "Barriers for holes were compared with 18 photoemission values from three groups, mostly of simple oxides on GaN. A change of insulator within one group's values was 0.63 eV off, against 1.03 eV for predicting no change, but among the metal oxides alone it was hardly better than predicting no change. Barriers for electrons failed the same check (1.6 eV off, no better than no change), and oxynitrides, the interface's own dipole and the other properties are unchecked.", "properties": {"barrier for holes": {"bar": "missed, with an error in a change of 0.63 eV, where 0.5 was allowed and predicting no change gives 1.03", "least_change_taken_as_resolved": "0.65 eV"}}, "failed": {"barrier for electrons": "an error in a change of 1.63 eV, against a bar of 0.50 and 1.60 for predicting no change"}}, "known_limit": "Against 12 measured cases on GaN and SiC, ten of this method's conduction edges were within about 0.8 eV, as often high as low. MgO's was about 3 eV too low, and that of an oxide of Al and Ti 1.5 eV too high. So a change in the barrier for electrons between insulators was no better than predicting none.", "caveats": ["By our own rule, a cell is partly crystallised if its cations' strongest Bragg peak is over half a perfect crystal's. Glassy ones have 0.15 to 0.4 of it, and some lie between.", "The hybrid's gaps of these glasses can miss those of real films by about 2 eV either way. Silica's is 9.9 eV against a measured 8.9 (Afanas'ev and Stesmans, 2000), and MgO's barriers on GaN are 2.3 eV for holes and 0.1 for electrons, against a measured 1.2 and 2.8 (Supardan and colleagues, 2019)."], "quench_ps": 13.8, "partly_crystallised": false, "density_g_cm3": 2.52, "optical_permittivity_zz": 2.721, "gap_ev": {"r2scan": 3.477, "hse06": 4.35, "dielectric_dependent_pbe0": 6.112, "dielectric_dependent_pbe0_with_vibrations": 6.186}, "cations": {"Al": {"anions_around": 4.28, "median_bond_angstrom": 1.835}, "Si": {"anions_around": 4.0, "median_bond_angstrom": 1.682}}, "largest_force_left_ev_angstrom": 0.023, "structure_from_learned_potential": {"lattice_angstrom": [[11.907, 0.0, 0.0], [0.0, 11.907, 0.0], [0.0, 0.0, 11.907]], "sites_fractional": [["O", 0.6135, 0.655, 0.9501], ["N", 0.2174, 0.7812, 0.0549], ["Si", 0.7494, 0.2642, 0.0733], ["O", 0.6084, 0.907, 0.9368], ["Si", 0.7465, 0.647, 0.8964], ["Si", 0.1183, 0.3093, 0.5262], ["O", 0.4423, 0.3222, 0.8781], ["Al", 0.699, 0.0365, 0.9425], ["Al", 0.7829, 0.9005, 0.1419], ["O", 0.9332, 0.9789, 0.7485], ["O", 0.5973, 0.2299, 0.4062], ["O", 0.4839, 0.7719, 0.7572], ["Si", 0.6502, 0.4738, 0.1742], ["Al", 0.6464, 0.9077, 0.3098], ["O", 0.4233, 0.1462, 0.5192], ["Al", 0.9549, 0.0364, 0.0749], ["O", 0.0988, 0.3442, 0.1203], ["Si", 0.1955, 0.8436, 0.3133], ["N", 0.5285, 0.782, 0.517], ["Al", 0.3961, 0.649, 0.7876], ["N", 0.6519, 0.8295, 0.1695], ["O", 0.8908, 0.1843, 0.8211], ["O", 0.6781, 0.3792, 0.079], ["Al", 0.0843, 0.199, 0.1484], ["O", 0.4132, 0.5455, 0.9074], ["O", 0.7622, 0.2258, 0.2128], ["Al", 0.6008, 0.7923, 0.0307], ["N", 0.9472, 0.682, 0.7595], ["N", 0.2671, 0.0336, 0.5773], ["O", 0.3033, 0.1565, 0.9328], ["O", 0.8166, 0.1328, 0.6221], ["Al", 0.2429, 0.8336, 0.9034], ["Si", 0.3478, 0.4175, 0.9105], ["O", 0.1653, 0.8904, 0.4358], ["O", 0.4588, 0.7423, 0.0616], ["N", 0.8513, 0.5493, 0.936], ["Al", 0.7619, 0.4935, 0.5195], ["Si", 0.0639, 0.9489, 0.7534], ["O", 0.4222, 0.2604, 0.3153], ["O", 0.0824, 0.4356, 0.4999], ["N", 0.6356, 0.5801, 0.5077], ["O", 0.2016, 0.5514, 0.114], ["Al", 0.3635, 0.0254, 0.9908], ["O", 0.1417, 0.054, 0.7815], ["Si", 0.1311, 0.3718, 0.7711], ["O", 0.3691, 0.6133, 0.4566], ["N", 0.7576, 0.5784, 0.1708], ["O", 0.8212, 0.9845, 0.0296], ["Si", 0.2789, 0.2737, 0.3011], ["O", 0.2682, 0.7141, 0.8178], ["Si", 0.8417, 0.0847, 0.745], ["O", 0.3896, 0.1734, 0.7267], ["Al", 0.1081, 0.7034, 0.7607], ["O", 0.0143, 0.8885, 0.0984], ["Al", 0.4859, 0.5458, 0.5278], ["Si", 0.2146, 0.8996, 0.5613], ["O", 0.012, 0.2274, 0.5204], ["O", 0.6842, 0.1616, 0.0167], ["O", 0.687, 0.7712, 0.3722], ["O", 0.2493, 0.4287, 0.8201], ["O", 0.103, 0.2745, 0.8658], ["N", 0.9845, 0.6558, 0.1075], ["N", 0.8766, 0.5612, 0.5832], ["Si", 0.9896, 0.7703, 0.1856], ["Al", 0.9652, 0.2418, 0.9278], ["N", 0.3289, 0.7942, 0.2979], ["N", 0.7701, 0.771, 0.5863], ["Al", 0.1566, 0.1304, 0.903], ["Si", 0.8406, 0.118, 0.2688], ["O", 0.105, 0.8849, 0.6389], ["N", 0.9643, 0.1099, 0.2103], ["O", 0.7878, 0.3516, 0.4804], ["Si", 0.9676, 0.5641, 0.8396], ["Si", 0.3954, 0.0717, 0.6377], ["O", 0.1044, 0.8444, 0.8394], ["Al", 0.7304, 0.7118, 0.2433], ["Al", 0.4918, 0.6012, 0.0226], ["Al", 0.7261, 0.2891, 0.3549], ["N", 0.1433, 0.6295, 0.6297], ["O", 0.4031, 0.5787, 0.6583], ["O", 0.862, 0.7997, 0.2247], ["N", 0.4756, 0.9656, 0.6788], ["Si", 0.2915, 0.047, 0.2206], ["O", 0.7306, 0.6488, 0.7649], ["O", 0.7671, 0.9985, 0.2584], ["Al", 0.1266, 0.6465, 0.0402], ["Si", 0.2868, 0.1237, 0.4704], ["O", 0.2013, 0.9836, 0.9878], ["Al", 0.3986, 0.7567, 0.4292], ["Si", 0.1552, 0.9054, 0.0898], ["O", 0.4907, 0.0849, 0.9028], ["N", 0.3866, 0.9824, 0.1343], ["O", 0.3403, 0.0613, 0.3548], ["Si", 0.5232, 0.347, 0.3715], ["O", 0.0857, 0.6121, 0.9021], ["N", 0.2335, 0.1771, 0.2043], ["N", 0.632, 0.4064, 0.2995], ["O", 0.5558, 0.9979, 0.365], ["N", 0.3224, 0.8032, 0.5736], ["O", 0.1694, 0.3088, 0.6552], ["O", 0.7895, 0.7357, 0.0017], ["N", 0.0463, 0.1332, 0.0083], ["Al", 0.0282, 0.5287, 0.6056], ["Al", 0.2808, 0.6381, 0.579], ["Al", 0.5023, 0.926, 0.8278], ["N", 0.2229, 0.2448, 0.4353], ["Si", 0.6633, 0.7245, 0.5109], ["N", 0.182, 0.9535, 0.2206], ["O", 0.3075, 0.3867, 0.035], ["O", 0.8202, 0.1684, 0.393], ["O", 0.4708, 0.4091, 0.4761], ["N", 0.0176, 0.4553, 0.7574], ["O", 0.8712, 0.2923, 0.0267], ["O", 0.0864, 0.765, 0.2783], ["Al", 0.3604, 0.8201, 0.1468], ["Al", 0.4943, 0.1227, 0.3868], ["O", 0.2626, 0.3991, 0.2562], ["O", 0.7275, 0.0386, 0.8026], ["Al", 0.8693, 0.2223, 0.5247], ["Si", 0.4154, 0.1909, 0.8573], ["Si", 0.8368, 0.6751, 0.6656], ["Si", 0.8553, 0.615, 0.0654], ["Si", 0.2108, 0.4199, 0.1299], ["Si", 0.4582, 0.8312, 0.6294], ["O", 0.3722, 0.9078, 0.8981], ["O", 0.5313, 0.5288, 0.1379]]}, "structure_after_r2scan": {"lattice_angstrom": [[11.715, 0.01, -0.024], [0.01, 11.913, -0.025], [-0.024, -0.025, 12.023]], "sites_fractional": [["O", 0.6088, 0.6458, 0.9475], ["N", 0.2187, 0.7826, 0.0522], ["Si", 0.7506, 0.2676, 0.0764], ["O", 0.6075, 0.9004, 0.9354], ["Si", 0.7423, 0.6379, 0.8946], ["Si", 0.1197, 0.308, 0.5285], ["O", 0.4485, 0.3216, 0.8796], ["Al", 0.678, 0.044, 0.9414], ["Al", 0.7781, 0.9081, 0.1455], ["O", 0.9288, 0.9825, 0.753], ["O", 0.6004, 0.2326, 0.4069], ["O", 0.4844, 0.7662, 0.7518], ["Si", 0.6494, 0.4764, 0.1771], ["Al", 0.6454, 0.9064, 0.3137], ["O", 0.4273, 0.1467, 0.5214], ["Al", 0.9502, 0.0377, 0.071], ["O", 0.0982, 0.3454, 0.1182], ["Si", 0.1955, 0.848, 0.3106], ["N", 0.5262, 0.7816, 0.5132], ["Al", 0.3963, 0.6435, 0.7864], ["N", 0.649, 0.8303, 0.1728], ["O", 0.8868, 0.1897, 0.8204], ["O", 0.6795, 0.3833, 0.082], ["Al", 0.0835, 0.1997, 0.145], ["O", 0.4117, 0.5428, 0.9082], ["O", 0.7646, 0.2296, 0.2146], ["Al", 0.6113, 0.7856, 0.0299], ["N", 0.9434, 0.6793, 0.7636], ["N", 0.2692, 0.035, 0.5766], ["O", 0.3099, 0.1528, 0.93], ["O", 0.8119, 0.1341, 0.6239], ["Al", 0.2443, 0.8349, 0.9015], ["Si", 0.35, 0.4142, 0.9121], ["O", 0.1651, 0.8961, 0.4318], ["O", 0.4619, 0.7419, 0.062], ["N", 0.8507, 0.5467, 0.9384], ["Al", 0.7609, 0.4936, 0.5201], ["Si", 0.0614, 0.9508, 0.7502], ["O", 0.4235, 0.2605, 0.3151], ["O", 0.0825, 0.434, 0.5038], ["N", 0.634, 0.5808, 0.5051], ["O", 0.2063, 0.5508, 0.1091], ["Al", 0.3729, 0.024, 0.9899], ["O", 0.1432, 0.0533, 0.7807], ["Si", 0.132, 0.3677, 0.7717], ["O", 0.363, 0.6135, 0.4568], ["N", 0.7575, 0.5814, 0.1724], ["O", 0.8132, 0.9868, 0.0309], ["Si", 0.2785, 0.2749, 0.3013], ["O", 0.2699, 0.7128, 0.8197], ["Si", 0.8356, 0.0885, 0.7474], ["O", 0.401, 0.1697, 0.7298], ["Al", 0.1069, 0.7007, 0.7638], ["O", 0.0143, 0.89, 0.0944], ["Al", 0.4829, 0.5455, 0.526], ["Si", 0.2105, 0.9032, 0.5585], ["O", 0.0131, 0.2243, 0.524], ["O", 0.6821, 0.1664, 0.0216], ["O", 0.6914, 0.772, 0.3746], ["O", 0.2517, 0.4242, 0.8208], ["O", 0.1053, 0.2709, 0.8652], ["N", 0.9846, 0.6587, 0.1047], ["N", 0.8752, 0.5605, 0.5855], ["Si", 0.9897, 0.7739, 0.1808], ["Al", 0.9655, 0.2414, 0.927], ["N", 0.3299, 0.7961, 0.2962], ["N", 0.7645, 0.7721, 0.5951], ["Al", 0.1597, 0.1262, 0.9033], ["Si", 0.8421, 0.1196, 0.2694], ["O", 0.0965, 0.8945, 0.6316], ["N", 0.9643, 0.1098, 0.2061], ["O", 0.7895, 0.3516, 0.4821], ["Si", 0.9663, 0.5609, 0.8407], ["Si", 0.3999, 0.0703, 0.6385], ["O", 0.1057, 0.8447, 0.8315], ["Al", 0.7323, 0.7144, 0.2458], ["Al", 0.4878, 0.5999, 0.0252], ["Al", 0.73, 0.2922, 0.3552], ["N", 0.1396, 0.6307, 0.6325], ["O", 0.401, 0.5771, 0.6567], ["O", 0.8617, 0.8037, 0.2208], ["N", 0.4769, 0.9608, 0.679], ["Si", 0.2941, 0.0493, 0.2198], ["O", 0.726, 0.6368, 0.7647], ["O", 0.7647, 0.0021, 0.2615], ["Al", 0.1286, 0.6471, 0.0384], ["Si", 0.2893, 0.1248, 0.4709], ["O", 0.2035, 0.9828, 0.9845], ["Al", 0.3952, 0.7552, 0.4274], ["Si", 0.1571, 0.9072, 0.0874], ["O", 0.5044, 0.0882, 0.9116], ["N", 0.39, 0.9837, 0.1339], ["O", 0.3413, 0.0635, 0.3549], ["Si", 0.5239, 0.3485, 0.3715], ["O", 0.0864, 0.6114, 0.9021], ["N", 0.2341, 0.1788, 0.2042], ["N", 0.6332, 0.4083, 0.3006], ["O", 0.5569, 0.9983, 0.3703], ["N", 0.3173, 0.8035, 0.5721], ["O", 0.1727, 0.307, 0.656], ["O", 0.7796, 0.7324, 0.9998], ["N", 0.0466, 0.1318, 0.0063], ["Al", 0.0267, 0.5269, 0.6083], ["Al", 0.2772, 0.6395, 0.5792], ["Al", 0.5065, 0.9068, 0.8216], ["N", 0.224, 0.246, 0.4355], ["Si", 0.6637, 0.7252, 0.5126], ["N", 0.1829, 0.9559, 0.2173], ["O", 0.3106, 0.3819, 0.0355], ["O", 0.8242, 0.1697, 0.3929], ["O", 0.4674, 0.4088, 0.4744], ["N", 0.018, 0.4527, 0.7592], ["O", 0.8738, 0.2933, 0.028], ["O", 0.086, 0.769, 0.2746], ["Al", 0.3657, 0.8217, 0.1473], ["Al", 0.4978, 0.1244, 0.3891], ["O", 0.2626, 0.4001, 0.2554], ["O", 0.7195, 0.0457, 0.8052], ["Al", 0.8678, 0.221, 0.5266], ["Si", 0.4251, 0.1895, 0.8596], ["Si", 0.8324, 0.6733, 0.6673], ["Si", 0.8535, 0.6155, 0.065], ["Si", 0.2129, 0.4194, 0.1285], ["Si", 0.4564, 0.8292, 0.625], ["O", 0.3759, 0.9088, 0.8946], ["O", 0.5272, 0.5294, 0.141]]}, "run_times": ["r²SCAN and HSE06 on the channel's crystal in our DFT code (4 atoms): 11 s on 16 vCPUs (Intel Xeon).", "melt, quench and vibrations of the glass with PET-MAD, 6 runs (126 atoms): 1,967 to 2,327 s each on 4 vCPUs (Intel Xeon).", "r²SCAN relaxation of the glass in our DFT code, 6 runs (126 atoms): 115 to 253 s each on 16 vCPUs (AMD EPYC, Intel Xeon).", "levels of the glass in our DFT code, once with HSE06 and twice with dielectric-dependent PBE0, 6 runs (126 atoms): 173 to 290 s each on 16 vCPUs (AMD EPYC, Intel Xeon).", "melt and quench of the insulator on the channel with PET-MAD, 10 runs (307 atoms): 826 to 2,222 s each on 16 vCPUs (AMD EPYC, Intel Xeon).", "r²SCAN relaxation of the stack in our DFT code, 10 runs (397 atoms): 378 to 1,148 s each on 16 vCPUs (Intel Xeon)."]}